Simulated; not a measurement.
{"formula": "K2Tl2S3", "space_group": "C2/m", "property": "relaxed structure and formation energy", "method": {"name": "r²SCAN+rVV10", "program": "our DFT code"}, "notes": ["A learned potential took the relaxation's first steps, and DFT finished it. No distortion of lower symmetry was looked for, except any that an order of spins or orbitals brings, so the crystal may be unstable against one.", "The values with spin–orbit coupling rest on a further run, with no atom moved. All the others leave it out. In our tests on six compounds, our DFT code and VASP differed by 0.01 eV per atom on average in the coupling's effect on the formation energy.", "The hull is built from a list of measured and predicted phases of these elements, in the same method. Most of those were relaxed by a learned potential and then loosely by DFT, which in a few left the potential's cell as it was.", "Without spin–orbit coupling, which lowers free atoms of Tl, Pb, Bi and Po, the cohesive energy is too high.", "A label such as S1 counts that element's sites, in the structure's order.", "The formation energy is relative to bcc K, hcp Tl and orthorhombic S₈.", "Our list of phases has no other structure of this formula, so none was compared.", "Without spin–orbit coupling, a narrow gap in r²SCAN+rVV10 of a compound of Sb, Te, Hg or Tl can be too wide as well as too narrow."], "values": {"formation_energy_eV_per_atom": -0.768, "energy_above_hull_meV_per_atom": 80, "cohesive_energy_eV_per_atom": 3.02, "band_gap_eV": 0.76, "gap_is_direct": false, "least_direct_gap_eV": 0.95, "density_g_per_cm3": 4.33, "volume_Å3_per_atom": 31.93, "magnetic_order": "none", "formation_energy_with_spin_orbit_eV_per_atom": -0.748, "band_gap_with_spin_orbit_eV": 0.77, "least_direct_gap_with_spin_orbit_eV": 0.96, "dimensions_of_bonding": 3, "is_polar": false, "nearest_neighbours_Å": {"Tl–S": 2.66, "K–S": 3.14}, "neighbours": {"K": "5 S (2 at 3.14, 2 at 3.18 and 1 at 3.25 Å) [KS₅ square pyramid]", "Tl": "4 S (1 at 2.66, 1 at 2.72 and 2 at 2.82 Å) [TlS₄, with angles of 93, 98, 109 and 146°]", "S1": "2 Tl at 2.66 Å (180° apart) and 4 K at 3.14 Å", "S2": "3 Tl (1 at 2.72 and 2 at 2.82 Å) and 3 K (2 at 3.18 and 1 at 3.25 Å)"}, "shortest_distances_of_other_pairs_Å": {"Tl–Tl": 3.81, "K–Tl": 3.87}, "lowest_mixture_of_other_formulas": [{"formula": "K3TlS3", "space_group": "P2_1/c", "share_of_atoms": 0.5, "formation_energy_eV_per_atom": -1.063, "structure_is_by_analogy": true}, {"formula": "KTlS2", "space_group": "I4/mcm", "share_of_atoms": 0.286, "formation_energy_eV_per_atom": -0.794, "structure_is_by_analogy": true}, {"formula": "Tl2S", "space_group": "P3", "share_of_atoms": 0.214, "formation_energy_eV_per_atom": -0.418, "structure_is_from": "the Materials Project"}], "energy_above_that_mixture_meV_per_atom": 80}, "structure": {"cell": {"a": 15.083, "b": 4.276, "c": 7.423, "beta": 111}, "sites": [["K", "4i", 0.3866, 0, 0.1414], ["Tl", "4i", 0.156, 0, 0.3166], ["S", "2a", 0, 0, 0], ["S", "4i", 0.2268, 0, 0.7085]], "relaxed_in": "r²SCAN+rVV10", "before_relaxation": {"source": "a calculated one from the Alexandria database", "space_group": "C2/m", "cell": {"a": 15.277, "b": 4.397, "c": 7.563, "beta": 111.62}, "sites": [["K", "4i", 0.3871, 0, 0.1387], ["Tl", "4i", 0.1596, 0, 0.3126], ["S", "2a", 0, 0, 0], ["S", "4i", 0.2228, 0, 0.7025]]}}, "notes_on_the_results": {"notes": ["Through its 4 S, Tl shares edges with 2 Tl, and corners with 3 Tl (Tl–S–Tl 98 to 180°). That count leaves out K.", "The relaxed crystal is itself among the listed phases, one from Alexandria.", "No moments survive from a start with parallel spins.", "The band gap is indirect, from a point near k = (1, 0.2, 0) to a point near k = (0.32, 0, 0.11). The least direct gap lies at a point near k = (0.49, 0, 0.13). Here k is in the reciprocal axes of the conventional cell."], "on_the_method": {"known_error": "On compounds with a large volume per atom in our tests, it missed measured formation enthalpies by 0.06 eV per atom and volumes by 1.7% on average. Its competing phases and elements may have used any of our builds. Put on one zero, their energies agreed within 0.13 meV per atom in nine of ten, but about one magnetic run in fifty ended in another state."}}, "run_times": {"relaxation_and_ground_state": ["The learned potential PET-MAD, first guess at the structure, which DFT may not use (7 atoms): 15 s on 4 vCPUs (Intel Xeon).", "Our DFT code, r²SCAN+rVV10 single point, 3 runs (7 atoms): from 7 s (60 k-points) to 10 s (200 k-points) on 4 vCPUs (Intel Xeon), summing to 26 s.", "Our DFT code, r²SCAN+rVV10 relaxation (7 atoms, 80 k-points, 6 steps): 6 s on 16 vCPUs (Intel Xeon).", "Our DFT code, r²SCAN+rVV10 single point with band energies (7 atoms, 120 k-points, bands at 182 k-points): 9 s on 16 vCPUs (Intel Xeon).", "Our DFT code, r²SCAN+rVV10 single point with band energies, 2 runs (7 atoms, 120 k-points): 9 s (bands at 20 k-points) and 12 s (bands at 45 k-points) on 4 vCPUs (Intel Xeon).", "Our DFT code, r²SCAN+rVV10+SOC single point with band energies (7 atoms, 60 k-points, bands at 15 k-points): 7 s on 16 vCPUs (Intel Xeon).", "Together these used 10 vCPU-minutes."]}}